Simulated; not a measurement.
{"formula": "CrWMoO6", "space_group": "P-31c", "property": "magnetic ordering temperature, exchange couplings and magnons", "method": {"name": "r²SCAN+U (U = 1 eV on Cr, 3 eV on W and 2.7 eV on Mo) fit to collinear orders' energies, with a classical Monte Carlo", "program": "The DFT code and UppASD 6.0.2", "known_error": "On oxides and fluorides with a U it was mostly too low, and came within a quarter of the measured ordering temperature for 7 of 9 in our first test but only 1 of 11 in a second, where it gave 0.1 to 2 times the measured one, and it was far too high for a ferromagnetic iodide."}, "notes": ["The couplings are from the energies of collinear orders, with the relaxed crystal held. 17 runs were made, in cells of up to 36 atoms. The k-meshes have 24 to 48 points.", "The Curie–Weiss temperature is much rougher than an ordering temperature, and can have the wrong sign where couplings compete.", "A coupling's neighbours are the number of such pairs that an atom of its first site has, on average.", "With the same couplings, quantum spins S would have mean-field and Curie–Weiss temperatures (S + 1)/S times as large as these classical ones.", "With a U the couplings and magnons may still be too strong. Classical spins order too low, which can hide that in the temperature.", "The values leave out spin–orbit coupling.", "The remaining notes are on the crystal's structure and ground state.", "The gap in r²SCAN+U may be too narrow, but a U on Mo or W can also open a gap in a crystal that is really a metal.", "r²SCAN+U can choose the wrong magnetic order, or give one to a crystal that really has none."], "caution": "The crystal's structure or ground state is in some doubt; see the notes after the results.", "structure": {"cell": {"a": 5.044, "c": 9.071}, "sites": [["Cr", "2c", "1/3", "2/3", 0.25], ["W", "2d", "2/3", "1/3", 0.25], ["Mo", "2b", 0, 0, 0], ["O", "12i", 0.0099, 0.3532, 0.6341]], "relaxed_in": "r²SCAN+U (U = 1 eV on Cr, 3 eV on W and 2.7 eV on Mo)", "starting_structure": "a calculated one from the Alexandria database"}, "values": {"curie_temperature_K": 52, "mean_field_temperature_K": 71, "curie_weiss_temperature_K": 71, "model_keeps_the_order": true, "magnon_bandwidth_meV": 25, "spin_wave_stiffness_meV_Å2": 29, "exchange_stiffness_pJ_per_m": 0.69, "mean_spins_with_what_they_induce_μB": {"Cr": 3.0, "Mo": 3.0}, "chief_couplings": [{"pair": "Cr–Mo", "distance_Å": 3.69, "neighbours": 6, "J_meV": 2.73}, {"pair": "Cr–Mo", "distance_Å": 6.25, "neighbours": 6, "J_meV": 0.4}, {"pair": "Mo–Mo", "distance_Å": 4.54, "neighbours": 2, "J_meV": -3.55}, {"pair": "Mo–Mo", "distance_Å": 5.04, "neighbours": 6, "J_meV": 0.88}, {"pair": "Mo–Mo", "distance_Å": 6.78, "neighbours": 6, "J_meV": 0.25}, {"pair": "Cr–Cr", "distance_Å": 5.04, "neighbours": 6, "J_meV": 0.08}, {"pair": "Cr–Cr", "distance_Å": 5.39, "neighbours": 6, "J_meV": 0.05}, {"pair": "Cr–Cr", "distance_Å": 7.38, "neighbours": 6, "J_meV": -0.21}]}, "ground_state": {"method": "r²SCAN+U", "program": "dft", "energy_above_hull_meV_per_atom": 20, "magnetic_order": "ferromagnetic"}, "notes_on_the_results": {"notes": ["They are fitted to E = −Σ J e·e over pairs of unit vectors, so a positive J favours parallel spins. There are 9 couplings, out to 7.4 Å, which take in those of longer bonds. Of the couplings, 1 is too small to tell from none, and taken as none. The fit has no separate term for one bond within that reach. The fit misses the energies by 0.02 meV per spin, where those energies span 19 meV per spin.", "All of one atom's couplings add up to: Cr +18.3, Mo +18.5 meV.", "In the model this order is stable against every small turn, so no spiral, canting or other order lies lower.", "The magnons are from linear spin-wave theory without anisotropy. Their stiffness is the geometric mean of three principal values that run from 9.7 to 49 meV Å².", "The remaining notes are on the crystal's structure and ground state.", "The gap depends on the magnetic order: on the k-points of the final runs in r²SCAN+U, an order with opposed spins at +6.1 meV per Cr or Mo atom has a gap about 0.3 eV wider than the given order's."]}, "run_times": {"this_property": ["r²SCAN+U single point, 5 runs (18 atoms, 48 k-points, spin-polarised): 11 to 28 s each on 4 vCPUs (AMD EPYC), summing to 96 s.", "r²SCAN+U single point, 12 runs (36 atoms, spin-polarised): from 12 s (48 k-points) to 29 s (24 k-points) on 16 vCPUs (AMD EPYC), summing to 4.1 min.", "UppASD, classical Heisenberg Monte Carlo temperature scan with the model's ground state and spin waves (4 spins and 56 couplings per cell, supercells of some thousands of spins): 22 s on 16 vCPUs (Intel Xeon).", "Together these used 78 vCPU-minutes."]}}